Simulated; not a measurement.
{"formula": "Na2LiCrBr6", "space_group": "R3", "property": "magnetocrystalline anisotropy and orbital moments", "method": {"name": "r²SCAN with spin–orbit coupling, in the projected form, by second variation", "program": "dft", "known_error": "On insulators with first-row d³ or high-spin d⁵ ions in our tests, it missed the measured anisotropy by up to 0.35 meV per magnetic atom. On eight of those in the DFT code, second variation missed by up to 0.13 meV, which was half of that crystal's measured value, and gave the wrong sign for one with a tiny anisotropy. r²SCAN has no unique form for spins that can tilt. On 60 random magnets with small cells, in the DFT code but with older PAW data and coarser k-meshes, the spin–orbit part in its multicollinear form, which we trust less, differed from the projected form's by a median of 21%, and had the other sign for 6. In the projected form, second variation came within 10% of self-consistent runs for 56 of the 58 of those that had both."}, "notes": ["These values belong to the calculated collinear order, which may well not be the real one, and another order would have others.", "The anisotropy is for 0 K, and includes the dipolar energy. We haven't tested the orbital moments against measurements.", "An element's sites are numbered as they come in the structure.", "The remaining notes are on the crystal's structure and ground state.", "In our tests on five chlorides and bromides, the gap in r²SCAN with a U was up to 1.5 eV too narrow.", "r²SCAN+U+rVV10 can choose the wrong magnetic order, or give one to a crystal that really has none."], "caution": "Some of these results are doubtful; see the notes after them.", "values": {"anisotropy_constant_MJ_per_m3": -0.0098, "anisotropy_energy_meV_per_magnetic_atom": -0.016, "easy_plane_at_right_angles_to": "c", "direction_is_clear_of_the_known_error": false, "spin_magnetisation_T": 0.13, "orbital_moments_μB": {"spins along c": {"Cr": 0.014, "Br1": 0.003, "Br2": 0.003}, "spins along a": {"Cr": 0.014, "Br1": 0.003, "Br2": 0.002}}}, "structure": {"cell": {"a": 6.789, "c": 20.315}, "sites": [["Na", "3a", 0, 0, 0], ["Na", "3a", 0, 0, 0.4948], ["Li", "3a", 0, 0, 0.1669], ["Cr", "3a", 0, 0, 0.8245], ["Br", "9b", 0.0171, 0.7069, 0.8991], ["Br", "9b", 0.0086, 0.309, 0.7529]], "relaxed_in": "r²SCAN+U+rVV10 (U = 1 eV on Cr)", "starting_structure": "a calculated one from the Alexandria database"}, "ground_state": {"method": "r²SCAN+U+rVV10", "program": "dft", "energy_above_hull_meV_per_atom": 34, "magnetic_order": "ferromagnetic", "kind_of_order_is_decided_in_this_method": false}, "notes_on_the_results": {"notes": ["Spin–orbit coupling is added to the collinear state by second variation. In r²SCAN the spin moments within atomic spheres are Cr 2.86 μB. This calculation leaves out the U, so its moments and gap differ from the ground state's. Without spin–orbit coupling, and on a rough k-mesh, the gap is about 2.5 eV.", "The spins come out lying in the plane at right angles to c. Along c they cost 0.0165 meV per magnetic atom more, so K = −0.0098 MJ/m³. K is less than semilocal functionals usually miss by in an insulator, so which direction is easier isn't settled.", "In meV per magnetic atom, the energy along a less that along c is made of −0.0144 from spin–orbit coupling in second variation and −0.0021 from the dipolar fields between the atoms (without a sample's shape). Half the change in each element's spin–orbit energy is Na +0.0000, Li +0.0000, Cr −0.0103, Br −0.0041. That splits what two elements cause together equally between them, and would add up to the first part if second order were exact.", "Orbital moments are means over a site's atoms, projected on orthogonalised (Löwdin) atomic orbitals, in second variation, and positive where parallel to the atom's spin.", "The anisotropy field 2|K|/M would be 0.190 T, but no field, magnetic hardness or energy product is given as a value, since K's sign isn't settled.", "The dipolar part is summed over the spin density of the run without spin–orbit coupling. It leaves out each atom's field on itself, taking an atom to be all the points that lie nearest to it. With touching spheres as the atoms, it would be −0.0023 meV per magnetic atom, in place of −0.0021.", "In its projected form, r²SCAN sees the spin density only along the direction that is being tested, so a tilt of the spins away from that direction has no exchange field.", "The finest k-mesh has 400 points, with a smearing of 0.05 eV. The directions are compared by their free energies at that smearing. The PAW data and the cutoff, of 528 eV, are the defaults of the DFT code.", "The remaining notes are on the crystal's structure and ground state.", "The magnetic order is undecided, since the lowest states are too close to rank with confidence.", "The gap depends on the order: in r²SCAN+U+rVV10 and on the same k-points, another state, with opposed spins and no net moment, has a gap that is 0.06 eV wider."]}, "run_times": {"this_property": ["r²SCAN single point (10 atoms, 50 k-points, spin-polarised): 12 s on 4 vCPUs (Intel Xeon).", "NumPy and SciPy, dipolar sum over the spin density: 8 s on 4 vCPUs (Intel Xeon).", "r²SCAN single point with force-theorem magnetic anisotropy, continued from the converged state, 2 runs (10 atoms, 50 k-points, spin-polarised): 25 s and 75 s (400-point k-mesh for the non-self-consistent bands) on 4 vCPUs (Intel Xeon).", "Together these used 8.0 vCPU-minutes."]}}